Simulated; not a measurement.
{"formula": "SrCu2S2", "space_group": "Fddd", "property": "electric field gradients and quadrupole couplings", "method": {"name": "r²SCAN", "program": "dft", "known_error": "In our tests on 74 crystals, 83 quadrupole couplings of various elements lay typically 10% from the measured ones, and within 25% four times in five, though small ones can be far off."}, "notes": ["The gradients are for atoms at rest. Vzz is the tensor's principal value of largest size. A coupling is the size of eQVzz/h, for the isotope's tabulated quadrupole moment Q (Stone, IAEA, INDC(NDS)-0833, 2021).", "The remaining notes are on the crystal's structure and ground state.", "r²SCAN puts Cu's and Ag's filled d levels too high, so such a compound's gap is typically 0.6 to 1.1 eV too narrow, and can close."], "caution": "Some of these results are doubtful; see the notes after them.", "structure": {"origin_choice": 2, "cell": {"a": 7.797, "b": 9.627, "c": 10.077}, "sites": [["Sr", "8a", 0.125, 0.125, 0.125], ["Cu", "16f", 0.125, 0.4968, 0.125], ["S", "16g", 0.125, 0.125, 0.4177]], "relaxed_in": "r²SCAN", "starting_structure": "a calculated one from the Alexandria database"}, "values": {"sites": {"Sr": {"Vzz_1e21_V_per_m2": 3.27, "asymmetry": 0.91, "isotope": "87Sr", "quadrupole_coupling_size_MHz": 24.1, "highest_NQR_line_MHz": 3.74}, "Cu": {"Vzz_1e21_V_per_m2": -2.68, "asymmetry": 0.82, "Vzz_axis": "at 31° to its shortest bond (to S)", "isotope": "63Cu", "quadrupole_coupling_size_MHz": 14.3, "highest_NQR_line_MHz": 7.91}, "S": {"Vzz_1e21_V_per_m2": -3.96, "asymmetry": 0.13, "isotope": "33S", "quadrupole_coupling_size_MHz": 6.64, "highest_NQR_line_MHz": 3.33}}}, "ground_state": {"method": "r²SCAN", "program": "dft", "energy_above_hull_meV_per_atom": 82, "magnetic_order": "none"}, "notes_on_the_results": {"notes": ["By Löwdin's projections, Cu's d orbitals hold 9.81 electrons, and dxy + dx²−y² − (dxz + dyz)/2 − dz² is −0.01, with z along the axis of Vzz. These counts move charge from anions to cations, so they compare only between sites with like neighbours, and to about 0.03 electron. A positive imbalance makes Vzz more positive, but uneven p orbitals, which aren't counted, often outweigh it.", "Where the asymmetry is near 1, Vzz's sign and axis say little.", "The remaining notes are on the crystal's structure and ground state.", "Another structure of this formula, one built by analogy in space group Pnma, lies 71 meV per atom below the crystal."]}, "run_times": {"this_property": ["r²SCAN single point with electric field gradients (10 atoms, 6×6×6 k-mesh): 18 s on 4 vCPUs (Intel Xeon).", "r²SCAN single point (10 atoms, 6×6×6 k-mesh): 19 s on 4 vCPUs (Intel Xeon).", "Together these used 2.5 vCPU-minutes."]}}